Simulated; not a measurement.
{"formula": "SrLaAuTe2Se", "space_group": "Cmcm", "property": "Bader charges", "method": {"name": "r²SCAN+rVV10, with Bader's analysis of the density", "program": "our DFT code", "known_error": "In our tests on over 100 crystals, our DFT code's and VASP's mean charges of an element differed by 0.01 e in the median, and by about 0.3 e at most, in perchlorates, where our DFT code's match a calculation with all the electrons."}, "notes": ["A Bader charge is not an oxidation state: in a salt it's usually smaller, and in an alloy it also counts how the atoms share the space.", "Our own script averages the atoms' charges, and gives any maximum of the density on a bond between two like atoms of a non-metal or metalloid to those atoms.", "The values leave out spin–orbit coupling.", "The remaining notes are on the crystal's structure and ground state.", "Without spin–orbit coupling, a narrow gap in r²SCAN+rVV10 of a compound of Sb, Te, Hg or Tl can be too wide as well as too narrow.", "With spin–orbit coupling a gap in r²SCAN+rVV10 is usually too narrow, so it needn't be nearer the real one than the gap without."], "values": {"mean_charges_e": {"Sr": 1.51, "La": 1.76, "Au": -0.35, "Te": -0.96, "Se": -1.0}, "mean_basin_volumes_Å3": {"Sr": 20.3, "La": 22.0, "Au": 25.9, "Te": 40.5, "Se": 30.3}}, "structure": {"cell": {"a": 4.422, "b": 14.616, "c": 11.108}, "sites": [["Sr", "4c", 0, 0.2649, 0.25], ["La", "4a", 0, 0, 0], ["Au", "4c", 0, 0.5269, 0.25], ["Te", "8f", 0, 0.3476, 0.5652], ["Se", "4c", 0, 0.9178, 0.25]], "relaxed_in": "r²SCAN+rVV10", "starting_structure": "a calculated one from the Open Quantum Materials Database"}, "ground_state": {"method": "r²SCAN+rVV10", "program": "our DFT code", "energy_above_hull_meV_per_atom": 73, "magnetic_order": "none"}, "run_times": {"this_property": ["Our DFT code, r²SCAN+rVV10 single point with Bader charges (12 atoms, 120 k-points): 39 s on 4 vCPUs (AMD EPYC)."]}}